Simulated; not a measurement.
{"formula": "Ti3AlO", "space_group": "Pm-3m", "property": "relaxed structure and formation energy", "method": {"name": "r²SCAN", "program": "dft", "known_error": "On compounds other than oxides and halides in our tests, it missed measured formation enthalpies by 0.06 eV per atom and volumes by 1.6% on average. Its competing phases and elements may have used any of our builds. Put on one zero, their energies agreed within 0.13 meV per atom in nine of ten, but about one magnetic run in fifty ended in another state."}, "notes": ["A learned potential took the relaxation's first steps, and DFT finished it. No distortion of lower symmetry was looked for, except any that an order of spins or orbitals brings, so the crystal may be unstable against one.", "The hull is built from a list of measured and predicted phases of these elements, in the same method. Most of those were relaxed by a learned potential and then loosely by DFT, which in a few left the potential's cell as it was.", "In our tests the cohesive energies of 22 transition metals missed by 0.4 eV per atom on average, and a compound carries its elements' errors in proportion.", "The states at the Fermi level are averaged over about 0.1 eV.", "The formation energy is relative to ω-Ti (lower in r²SCAN than its usual form), fcc Al and O₂ molecules."], "caution": "Some of these results are doubtful; see the notes after them.", "values": {"formation_energy_eV_per_atom": -1.302, "energy_above_hull_meV_per_atom": 85, "cohesive_energy_eV_per_atom": 5.4, "band_gap_eV": 0.0, "states_at_fermi_level_per_eV_per_atom": 0.99, "unenhanced_sommerfeld_coefficient_mJ_per_K2_per_mol_of_atoms": 2.32, "density_g_per_cm3": 4.47, "volume_Å3_per_atom": 13.85, "magnetic_order": "ferromagnetic", "kind_of_order_is_decided_in_this_method": false, "net_moment_μB_per_formula_unit": 1.41, "dimensions_of_bonding": 3, "is_polar": false, "nearest_neighbours_Å": {"Ti–O": 2.05, "Ti–Al": 2.9}, "neighbours": {"Ti": "2 O at 2.05 Å (180° apart), 8 Ti at 2.90 Å and 4 Al at 2.90 Å", "Al": "12 Ti at 2.90 Å [cuboctahedron]", "O": "6 Ti at 2.05 Å [OTi₆ octahedron]"}, "lowest_mixture_of_other_formulas": [{"formula": "Ti3Al2O", "space_group": "P4_132", "share_of_atoms": 0.4, "formation_energy_eV_per_atom": -1.285, "structure_is_from": "Alexandria"}, {"formula": "Ti6Al2O", "space_group": "P-3m1", "share_of_atoms": 0.3, "formation_energy_eV_per_atom": -0.922, "structure_is_by_analogy": true}, {"formula": "Ti2O", "space_group": "Pnnm", "share_of_atoms": 0.3, "formation_energy_eV_per_atom": -1.986, "structure_is_by_analogy": true}], "energy_above_that_mixture_meV_per_atom": 85}, "structure": {"cell": {"a": 4.107}, "sites": [["Ti", "3c", 0, 0.5, 0.5], ["Al", "1a", 0, 0, 0], ["O", "1b", 0.5, 0.5, 0.5]], "relaxed_in": "r²SCAN", "before_relaxation": {"source": "a calculated one from the Open Quantum Materials Database", "space_group": "Pm-3m", "cell": {"a": 4.111}, "sites": [["Ti", "3c", 0, 0.5, 0.5], ["Al", "1a", 0, 0, 0], ["O", "1b", 0.5, 0.5, 0.5]]}}, "notes_on_the_results": {"notes": ["Another structure of this formula, one from OQMD in space group Cmcm, lies 83 meV per atom below the crystal. That structure has a formation energy of −1.385 eV per atom and 13.7 Å³ per atom, and is listed with 10 atoms in its primitive cell. On its own mesh of k-points, that structure's gap is zero in r²SCAN.", "The magnetic order is undecided, since the lowest states are too close to rank with confidence. DFT often gives a metal weak moments that the real one lacks, so this one's may not be real."]}, "run_times": {"relaxation_and_ground_state": ["The learned potential PET-MAD, first guess at the structure, which DFT may not use (5 atoms): 12 s on 4 vCPUs (Intel Xeon).", "r²SCAN single point, 10 runs: from 6 s (5 atoms, 686 k-points, light settings) to 23 s (10 atoms, 432 k-points, spin-polarised, light settings) on 4 vCPUs (AMD EPYC), summing to 2.0 min.", "r²SCAN single point (10 atoms, 9×9×9 k-mesh, spin-polarised): 9 s on 16 vCPUs (AMD EPYC).", "r²SCAN relaxation, 2 runs (5 atoms, 9×9×9 k-mesh, spin-polarised, 5 steps): 11 to 12 s each on 4 vCPUs (AMD EPYC).", "r²SCAN relaxation (10 atoms, 9×9×9 k-mesh, spin-polarised, 5 steps): 14 s on 16 vCPUs (AMD EPYC).", "r²SCAN single point with band energies (5 atoms, 1,458 k-points, bands at 118 k-points, spin-polarised): 13 s on 4 vCPUs (AMD EPYC).", "Together these used 17 vCPU-minutes."]}}